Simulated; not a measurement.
{"material": "amorphous Y₂O₃ on monolayer WS₂", "family": "amorphous insulators on monolayer channels", "design": {"channel": "WS2", "host": "Y", "guest": null, "share": 0.5, "nitrogen": 0}, "what": "one periodic stack of partly crystallised Y₂O₃ and monolayer WS₂, with two interfaces", "formula": "W12Y44H8O70S24", "method": "A stack is periodic, with one perfect trigonal prismatic sheet of 12 formula units between the two faces of a film of the insulator. The film was melted and quenched alone by the learned potential PET-MAD, with every mass set to 25 u, and four hydrogens on each face, which extra anions balance (two H₂O in an oxide). Restraints kept it within 21 Å, the anions apart, and each hydrogen on an anion near its face. That potential, with D3's dispersion, laid the sheet on the film and set the stack's height. Then r²SCAN+rVV10 relaxed its atoms for up to about eight steps at Γ, and r²SCAN at one other k-point lined up the sheet and the film's middle by the potentials at their atoms. The insulator's edges are medians over 6 cells of the glass alone, which PET-MAD quenched and r²SCAN relaxed. They are from PBE0 with 1/ε∞ of exact exchange, in one snapshot of PET-MAD's zero-point and 300 K vibrations. The sheet is cut from the 2H crystal, as r²SCAN+rVV10 relaxes that. Its edges are the free sheet's in HSE06, each moved as spin–orbit coupling moves r²SCAN's. The code is our DFT code, but for the crystal, the spin–orbit shifts and the glass's ε∞, which are VASP's.", "check_against_measurements": {"summary": "This method failed its check, against 20 barriers for holes by photoemission on MoS₂ and WS₂ of one or more layers. A change of insulator was 1.31 eV off (root mean square), where 0.5 was allowed and predicting no change gives 1.28. The values were 1.0 eV off, and the worst, one each of TiO₂ and ZnO, 2.5 eV. Three changes of channel on silica were 0.95 eV off, against 0.57. Six conduction edges by internal photoemission were from 0.4 eV too low to 1.4 eV too high. These figures are from before hydrogen was tethered to the anions in the melt. The channel's gap, which the barrier for electrons subtracts, is unchecked, as are the density, the permittivity and the bonds.", "properties": {}}, "caveats": ["The barriers rest on the dipoles of the film's faces, which the potential and the assumed amount of hydrogen set, and the standard errors leave that out. The potential feels no long-range field, and nothing keeps a film unpolarised. So a stack's barriers are for the film's middle, between faces whose own can differ by 2 eV. An insulator that is grown on a sheet may meet it quite differently, and its screening of the sheet's gap isn't included.", "A stack has a gap if r²SCAN gives it over 0.3 eV at its one k-point. The others are averaged in, and the mean is unsound if they are the majority.", "By our own rule, a cell is partly crystallised if its cations' strongest Bragg peak is over half a perfect crystal's. Glassy ones have 0.15 to 0.4 of it, and some lie between.", "The hybrid's gaps of these glasses can miss those of real films by about 2 eV either way. Silica's is 9.9 eV against a measured 8.9 (Afanas'ev and Stesmans, 2000).", "The quick quench leaves defects in some films, such as molecules of water, or silicon with under four anions."], "caution": "Some of these results are doubtful; see the notes after them.", "against_photoemission": "In this design's mean, the barrier for holes is 1.70 eV below one group's measured value.", "this_stack": {"electron_barrier_ev": 3.63, "hole_barrier_ev": null, "r2scan_gap_at_one_k_point_ev": 0.733}, "mean_of_all_stacks": {"electron_barrier_ev": 3.091, "hole_barrier_ev": null, "percent_with_a_gap": 100.0}, "partly_crystallised": true, "strongest_bragg_peak_of_the_cations": 0.694, "closest_pair_across_without_hydrogen": {"atoms": "S–O", "angstrom": 2.65}, "hydrogens_on_no_anion": 0, "quench_ps": 14.1, "structure_from_learned_potential": {"lattice_angstrom": [[10.97, 0.0, 0.0], [-5.485, 9.5, 0.0], [0.0, 0.0, 25.338]], "sites_fractional": [["W", 0.1649, 0.6525, 0.065], ["S", 0.8313, 0.3174, 0.0048], ["S", 0.8319, 0.321, 0.1284], ["W", 0.3317, 0.9873, 0.0655], ["S", 0.9975, 0.6526, 0.0036], ["S", 0.9996, 0.653, 0.1269], ["W", 0.1667, 0.1522, 0.0679], ["S", 0.8303, 0.8218, 0.0053], ["S", 0.8325, 0.8188, 0.1287], ["W", 0.3318, 0.4862, 0.0666], ["S", 0.9985, 0.1515, 0.0082], ["S", 0.9986, 0.154, 0.1283], ["W", 0.498, 0.8188, 0.0662], ["S", 0.1653, 0.4838, 0.0044], ["S", 0.1651, 0.4879, 0.1274], ["W", 0.4983, 0.3198, 0.0664], ["S", 0.1644, 0.9875, 0.0047], ["S", 0.1652, 0.9844, 0.1283], ["W", 0.6662, 0.6533, 0.066], ["S", 0.3299, 0.3188, 0.0052], ["S", 0.3327, 0.3212, 0.1291], ["W", 0.8297, 0.9844, 0.0679], ["S", 0.4979, 0.6522, 0.0044], ["S", 0.501, 0.6524, 0.1269], ["W", 0.6649, 0.1533, 0.067], ["S", 0.3332, 0.8205, 0.0038], ["S", 0.3303, 0.8201, 0.1261], ["W", 0.8319, 0.4857, 0.0658], ["S", 0.4993, 0.1539, 0.0048], ["S", 0.4976, 0.1534, 0.1276], ["W", 0.998, 0.8198, 0.066], ["S", 0.665, 0.4863, 0.0043], ["S", 0.666, 0.4867, 0.1277], ["W", 0.9979, 0.3207, 0.0671], ["S", 0.6654, 0.986, 0.0059], ["S", 0.6626, 0.9856, 0.1291], ["O", 0.862, 0.2614, 0.7841], ["O", 0.7054, 0.3659, 0.8841], ["O", 0.0551, 0.4766, 0.7134], ["Y", 0.4908, 0.8717, 0.2457], ["Y", 0.6777, 0.26, 0.6081], ["O", 0.726, 0.1032, 0.5659], ["O", 0.8897, 0.0999, 0.8949], ["Y", 0.9354, 0.6813, 0.4068], ["O", 0.5816, 0.9086, 0.6719], ["Y", 0.0183, 0.9706, 0.6583], ["O", 0.1993, 0.5206, 0.4889], ["Y", 0.2556, 0.9441, 0.3178], ["O", 0.8655, 0.4794, 0.6061], ["O", 0.0262, 0.172, 0.4621], ["O", 0.2058, 0.6847, 0.5753], ["O", 0.3062, 0.6691, 0.7954], ["Y", 0.3522, 0.2091, 0.5806], ["Y", 0.6572, 0.1541, 0.4858], ["Y", 0.705, 0.8993, 0.6055], ["Y", 0.2603, 0.3554, 0.4609], ["O", 0.6885, 0.2183, 0.6934], ["O", 0.5957, 0.2926, 0.527], ["Y", 0.9309, 0.2784, 0.4092], ["O", 0.0144, 0.7879, 0.6141], ["Y", 0.4554, 0.0525, 0.7066], ["O", 0.5522, 0.7935, 0.8732], ["O", 0.5445, 0.9781, 0.7695], ["O", 0.371, 0.2341, 0.44], ["O", 0.0721, 0.3983, 0.5942], ["O", 0.6131, 0.7397, 0.2746], ["Y", 0.1133, 0.3231, 0.6728], ["O", 0.2321, 0.3021, 0.5454], ["Y", 0.2429, 0.6157, 0.3616], ["Y", 0.1578, 0.2573, 0.3188], ["O", 0.9374, 0.1119, 0.3534], ["Y", 0.826, 0.9482, 0.2915], ["O", 0.1567, 0.7798, 0.3808], ["O", 0.0415, 0.8961, 0.4483], ["O", 0.4151, 0.0476, 0.3751], ["O", 0.2697, 0.9446, 0.8087], ["Y", 0.9814, 0.1989, 0.5454], ["O", 0.7419, 0.6863, 0.5587], ["O", 0.7249, 0.7445, 0.4482], ["Y", 0.3133, 0.5399, 0.5672], ["O", 0.8878, 0.3089, 0.4911], ["O", 0.2743, 0.421, 0.8569], ["O", 0.4996, 0.778, 0.5611], ["Y", 0.5656, 0.9771, 0.3734], ["O", 0.7073, 0.6488, 0.8393], ["Y", 0.4501, 0.5365, 0.2511], ["O", 0.3705, 0.9892, 0.2386], ["O", 0.6722, 0.495, 0.7184], ["Y", 0.8475, 0.5904, 0.8744], ["Y", 0.018, 0.515, 0.5276], ["Y", 0.1173, 0.4442, 0.7992], ["O", 0.7916, 0.9189, 0.7852], ["Y", 0.8944, 0.9644, 0.4232], ["O", 0.449, 0.0827, 0.619], ["O", 0.9144, 0.6212, 0.4892], ["O", 0.5232, 0.6172, 0.7494], ["Y", 0.7663, 0.6029, 0.6334], ["Y", 0.7673, 0.7198, 0.7491], ["O", 0.5725, 0.0686, 0.8922], ["Y", 0.4278, 0.8911, 0.8371], ["Y", 0.781, 0.883, 0.8673], ["O", 0.2541, 0.48, 0.2895], ["O", 0.4672, 0.7168, 0.3932], ["Y", 0.5451, 0.7672, 0.4762], ["O", 0.3659, 0.814, 0.313], ["O", 0.9197, 0.1109, 0.6684], ["O", 0.2662, 0.8059, 0.6952], ["Y", 0.7582, 0.0608, 0.731], ["Y", 0.6591, 0.5217, 0.4963], ["O", 0.0147, 0.3871, 0.8796], ["Y", 0.0768, 0.6303, 0.647], ["O", 0.6677, 0.0091, 0.2961], ["O", 0.053, 0.9284, 0.7418], ["Y", 0.4689, 0.597, 0.8327], ["Y", 0.4461, 0.4002, 0.7002], ["O", 0.9478, 0.8185, 0.8954], ["O", 0.2707, 0.1496, 0.3274], ["O", 0.1781, 0.1264, 0.8705], ["Y", 0.2118, 0.1196, 0.7824], ["O", 0.9763, 0.4938, 0.3697], ["O", 0.2372, 0.9901, 0.5358], ["Y", 0.2758, 0.9998, 0.4498], ["Y", 0.1179, 0.7691, 0.7621], ["O", 0.1649, 0.3878, 0.3871], ["O", 0.6833, 0.4997, 0.405], ["Y", 0.4155, 0.7183, 0.71], ["O", 0.4642, 0.5358, 0.4948], ["O", 0.4987, 0.4491, 0.3193], ["O", 0.6893, 0.2114, 0.3983], ["O", 0.1919, 0.3106, 0.7534], ["O", 0.408, 0.2067, 0.7412], ["O", 0.9295, 0.9868, 0.5704], ["O", 0.8517, 0.8097, 0.3498], ["O", 0.7073, 0.9888, 0.4414], ["O", 0.0219, 0.1027, 0.2503], ["O", 0.2196, 0.1859, 0.6508], ["O", 0.5402, 0.3921, 0.6227], ["Y", 0.8012, 0.226, 0.8654], ["O", 0.9566, 0.5777, 0.8088], ["Y", 0.3737, 0.8986, 0.5653], ["O", 0.338, 0.5262, 0.6573], ["Y", 0.6246, 0.6458, 0.3661], ["O", 0.4434, 0.9461, 0.4804], ["Y", 0.9763, 0.831, 0.5351], ["Y", 0.5075, 0.2837, 0.3729], ["O", 0.3542, 0.6591, 0.213], ["O", 0.9339, 0.6492, 0.7061], ["O", 0.7788, 0.799, 0.6684], ["Y", 0.1126, 0.2706, 0.9066], ["Y", 0.8279, 0.4228, 0.7369], ["H", 0.2705, 0.6028, 0.2343], ["H", 0.0394, 0.118, 0.213], ["H", 0.9034, 0.4536, 0.3433], ["H", 0.3771, 0.0557, 0.2125], ["H", 0.576, 0.0228, 0.9241], ["H", 0.6102, 0.2985, 0.8951], ["H", 0.014, 0.868, 0.9232], ["H", 0.1601, 0.0353, 0.8819]]}, "structure_after_r2scan": {"lattice_angstrom": [[10.97, 0.0, 0.0], [-5.485, 9.5, 0.0], [0.0, 0.0, 25.338]], "sites_fractional": [["W", 0.1762, 0.6459, 0.0643], ["S", 0.8409, 0.3111, 0.0029], ["S", 0.8426, 0.3135, 0.1273], ["W", 0.3428, 0.9797, 0.0647], ["S", 0.0085, 0.6463, 0.0026], ["S", 0.0099, 0.6459, 0.1264], ["W", 0.1771, 0.1465, 0.0664], ["S", 0.8423, 0.8154, 0.0037], ["S", 0.8424, 0.8116, 0.1278], ["W", 0.3425, 0.4796, 0.0652], ["S", 0.009, 0.1438, 0.0056], ["S", 0.0095, 0.148, 0.1276], ["W", 0.5084, 0.8119, 0.0651], ["S", 0.1763, 0.4783, 0.0023], ["S", 0.1757, 0.4803, 0.1268], ["W", 0.5095, 0.3135, 0.0654], ["S", 0.1759, 0.9807, 0.0033], ["S", 0.1762, 0.9784, 0.1274], ["W", 0.6771, 0.6467, 0.0645], ["S", 0.3418, 0.3122, 0.0035], ["S", 0.3441, 0.3149, 0.1282], ["W", 0.8412, 0.9785, 0.0667], ["S", 0.509, 0.6458, 0.0027], ["S", 0.5121, 0.6455, 0.126], ["W", 0.6752, 0.1464, 0.0656], ["S", 0.3435, 0.8134, 0.0023], ["S", 0.3415, 0.8125, 0.1262], ["W", 0.8425, 0.4789, 0.0648], ["S", 0.5096, 0.1478, 0.0034], ["S", 0.5083, 0.1463, 0.1273], ["W", 0.0091, 0.8133, 0.065], ["S", 0.6761, 0.4796, 0.0027], ["S", 0.6767, 0.4804, 0.127], ["W", 0.0088, 0.3138, 0.0652], ["S", 0.6767, 0.9793, 0.0044], ["S", 0.6735, 0.9785, 0.1281], ["O", 0.8777, 0.278, 0.7754], ["O", 0.6858, 0.3509, 0.8804], ["O", 0.0759, 0.5072, 0.71], ["Y", 0.4691, 0.837, 0.2585], ["Y", 0.6642, 0.2648, 0.6099], ["O", 0.6978, 0.1001, 0.569], ["O", 0.8651, 0.0941, 0.8911], ["Y", 0.9273, 0.6903, 0.4121], ["O", 0.5662, 0.9108, 0.6826], ["Y", 0.0101, 0.9764, 0.658], ["O", 0.2019, 0.5473, 0.4762], ["Y", 0.251, 0.9355, 0.3229], ["O", 0.8557, 0.4756, 0.626], ["O", 0.0381, 0.1844, 0.4584], ["O", 0.2076, 0.6933, 0.5741], ["O", 0.3117, 0.6851, 0.7939], ["Y", 0.3428, 0.2109, 0.5803], ["Y", 0.6622, 0.1615, 0.4875], ["Y", 0.6984, 0.917, 0.6109], ["Y", 0.2672, 0.3624, 0.4558], ["O", 0.6817, 0.2188, 0.6931], ["O", 0.5994, 0.2997, 0.5269], ["Y", 0.9339, 0.2819, 0.4078], ["O", 0.0006, 0.7925, 0.6118], ["Y", 0.4565, 0.0588, 0.7103], ["O", 0.5478, 0.7933, 0.8728], ["O", 0.5842, 0.0488, 0.7872], ["O", 0.3738, 0.2417, 0.4389], ["O", 0.0741, 0.4065, 0.5888], ["O", 0.6058, 0.7289, 0.2789], ["Y", 0.1067, 0.3319, 0.6712], ["O", 0.2333, 0.3131, 0.5405], ["Y", 0.2378, 0.6315, 0.3912], ["Y", 0.1533, 0.248, 0.3155], ["O", 0.9313, 0.1146, 0.3513], ["Y", 0.8166, 0.9427, 0.2922], ["O", 0.1582, 0.7917, 0.3934], ["O", 0.0412, 0.9068, 0.4517], ["O", 0.4163, 0.05, 0.3768], ["O", 0.273, 0.9586, 0.8102], ["Y", 0.9926, 0.2067, 0.5425], ["O", 0.7269, 0.6867, 0.5572], ["O", 0.7457, 0.7512, 0.4502], ["Y", 0.3169, 0.548, 0.5659], ["O", 0.8946, 0.3107, 0.4927], ["O", 0.2512, 0.4318, 0.8576], ["O", 0.4992, 0.7828, 0.5652], ["Y", 0.564, 0.976, 0.3803], ["O", 0.6943, 0.641, 0.836], ["Y", 0.4636, 0.5176, 0.2494], ["O", 0.3514, 0.9556, 0.2416], ["O", 0.6676, 0.4989, 0.715], ["Y", 0.8342, 0.5735, 0.8669], ["Y", 0.0259, 0.5236, 0.5239], ["Y", 0.1019, 0.4566, 0.7981], ["O", 0.783, 0.9185, 0.7847], ["Y", 0.9009, 0.9748, 0.4212], ["O", 0.4397, 0.0883, 0.6226], ["O", 0.9059, 0.6211, 0.4947], ["O", 0.5105, 0.616, 0.7466], ["Y", 0.7575, 0.611, 0.6325], ["Y", 0.7531, 0.7181, 0.7477], ["O", 0.5617, 0.0545, 0.9015], ["Y", 0.4289, 0.9016, 0.8379], ["Y", 0.775, 0.8754, 0.8654], ["O", 0.2576, 0.434, 0.27], ["O", 0.4823, 0.7289, 0.4022], ["Y", 0.5743, 0.7787, 0.4829], ["O", 0.351, 0.7948, 0.3257], ["O", 0.9102, 0.1168, 0.6664], ["O", 0.2643, 0.8209, 0.6966], ["Y", 0.7578, 0.0686, 0.7318], ["Y", 0.652, 0.5157, 0.4969], ["O", 0.9784, 0.3806, 0.8761], ["Y", 0.078, 0.6564, 0.6457], ["O", 0.6514, 0.9935, 0.301], ["O", 0.0599, 0.9509, 0.7406], ["Y", 0.453, 0.5977, 0.83], ["Y", 0.4403, 0.4056, 0.6978], ["O", 0.9341, 0.7976, 0.8929], ["O", 0.2657, 0.1395, 0.3248], ["O", 0.1622, 0.1311, 0.8706], ["Y", 0.2102, 0.1366, 0.7816], ["O", 0.9696, 0.5047, 0.384], ["O", 0.2426, 0.9999, 0.5372], ["Y", 0.2753, 0.0042, 0.4514], ["Y", 0.115, 0.7855, 0.7624], ["O", 0.1706, 0.3995, 0.3812], ["O", 0.6841, 0.5019, 0.4077], ["Y", 0.3895, 0.7035, 0.7075], ["O", 0.4632, 0.543, 0.494], ["O", 0.5122, 0.4483, 0.3205], ["O", 0.6945, 0.2185, 0.3996], ["O", 0.1964, 0.3273, 0.7506], ["O", 0.3992, 0.2121, 0.7377], ["O", 0.9128, 0.9905, 0.5695], ["O", 0.8478, 0.8123, 0.351], ["O", 0.7202, 1.0, 0.4458], ["O", 0.0122, 0.0769, 0.2488], ["O", 0.2032, 0.1925, 0.6459], ["O", 0.5335, 0.3965, 0.6194], ["Y", 0.7671, 0.2052, 0.8526], ["O", 0.9594, 0.5792, 0.8039], ["Y", 0.3807, 0.9116, 0.5654], ["O", 0.3335, 0.5242, 0.6526], ["Y", 0.6212, 0.6461, 0.3677], ["O", 0.4488, 0.9565, 0.4804], ["Y", 0.9552, 0.8322, 0.5336], ["Y", 0.5166, 0.2851, 0.3738], ["O", 0.3633, 0.6453, 0.2084], ["O", 0.933, 0.6745, 0.7074], ["O", 0.7722, 0.8073, 0.6682], ["Y", 0.0821, 0.2712, 0.9024], ["Y", 0.8334, 0.435, 0.7249], ["H", 0.2799, 0.5682, 0.2256], ["H", 0.0682, 0.0673, 0.2219], ["H", 0.8752, 0.4525, 0.3693], ["H", 0.3673, 0.0313, 0.2184], ["H", 0.5887, 0.9948, 0.9202], ["H", 0.5916, 0.2876, 0.8923], ["H", 0.0249, 0.8609, 0.9078], ["H", 0.1825, 0.0585, 0.8809]]}, "definitions": "The barrier for holes is the channel's valence edge less the insulator's, and that for electrons is the insulator's conduction edge less the channel's. By our own rule, the glass's valence edge passes over one filled level for every 20 anions, which in oxides usually puts it 0.2 to 0.7 eV under the highest, and with nitrogen can put it further. Its conduction edge passes over up to as many empty levels that are spread over fewer than ten atoms.", "notes_on_the_results": {"caveats": ["Half or more of this design's stacks partly crystallised, so its mean barriers aren't those of a wholly amorphous insulator."], "why_null": "The main method's barriers for holes are left null, as their mean misses the measurements on this pair by over 1 eV. So are any other method's that miss by as much, and any estimate that is made from them. Those for electrons share the same line-up and weren't compared, so they're doubtful too."}, "run_times": ["r²SCAN and HSE06 on the channel in our DFT code, 2 runs (3 to 12 atoms): 22 to 28 s each on 16 vCPUs (AMD EPYC, Intel Xeon).", "melt, quench and vibrations of the glass with PET-MAD, 6 runs (100 atoms): 794 to 1,457 s each on 4 vCPUs (AMD EPYC, Intel Xeon).", "r²SCAN relaxation of the glass in our DFT code, 6 runs (100 atoms): 71 to 793 s each on 16 vCPUs (AMD EPYC, Intel Xeon).", "levels of the glass in our DFT code, once with HSE06 and twice with dielectric-dependent PBE0, 6 runs (100 atoms): 268 to 374 s each on 16 vCPUs (AMD EPYC, Intel Xeon).", "melt and quench of the film with PET-MAD, 16 runs (122 atoms): 1,244 to 1,571 s each on 4 vCPUs (AMD EPYC).", "relaxation of the sheet on the film with PET-MAD and D3, 16 runs (158 atoms): 348 to 735 s each on 4 vCPUs (AMD EPYC).", "r²SCAN+rVV10 relaxation of the stack in our DFT code, 16 runs (158 atoms): 58 to 243 s each on 16 vCPUs (AMD EPYC, Intel Xeon)."]}